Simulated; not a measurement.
{"formula": "ZnWO4", "space_group": "P2/c", "property": "the optical frequencies, with the atoms that move in each", "method": {"name": "lattice dynamics at Γ, starting from the crystal as relaxed in PBE+D3", "program": "our DFT code", "run_in": "PBE+D3", "as_run": ["Our DFT code calculated the vibrations at Γ by perturbation theory in PBE+D3, for the relaxed crystal."], "in_general": "The harmonic frequencies at the zone centre of the primitive cell are calculated in the ground state's own method and magnetic order, for a metal or an insulator. They leave out the longitudinal shift, anharmonicity and the rest of the zone, so they can't show that a crystal is stable. Against 15 or more crystals' measurements, r²SCAN's and HSE06's highest frequency was typically 2 or 3% off, more if soft. Our DFT code gives the force constants, or VASP the forces on displaced atoms, from which our own scripts take them. The scripts impose the crystal's symmetry and the acoustic sum rule, and find the modes."}, "notes": ["Our DFT code calculated the vibrations at Γ by perturbation theory in PBE+D3, for the relaxed crystal."], "structure": {"cell": {"a": 4.696, "b": 5.766, "c": 4.939, "beta": 90.63}, "sites": [["Zn", "2e", 0, 0.1803, 0.25], ["W", "2f", 0.5, 0.6819, 0.25], ["O", "4g", 0.2441, 0.1244, 0.597], ["O", "4g", 0.2829, 0.3946, 0.0634]], "relaxed_in": "PBE+D3", "starting_structure": "a measured one from the Crystallography Open Database"}, "values": {"lowest_optical_vibration_at_Γ_in_cm⁻¹": 84, "highest_vibration_at_Γ_without_the_longitudinal_shift_in_cm⁻¹": 873}, "notes_on_the_results": {"notes": ["Optical vibrations at Γ in cm⁻¹, each with the element that has the largest share of its kinetic energy: 84 (77% W), 117 (60% Zn), 134 (50% Zn), 138 (74% Zn), 150 (79% Zn), 163 (72% Zn), 171 (75% Zn), 185 (74% O), 188 (52% W), 232 (84% O), 252 (86% O), 266 (98% O), 267 (41% W), 269 (63% O), 306 (98% O), 309 (96% O), 327 (87% O), 331 (98% O), 348 (92% O), 394 (98% O), 415 (100% O), 441 (98% O), 491 (98% O), 495 (96% O), 524 (100% O), 531 (89% O), 639 (96% O), 645 (97% O), 687 (97% O), 736 (89% O), 763 (91% O), 833 (99% O), 873 (97% O). In a polar crystal these are the transverse frequencies.", "Each element's frequency in cm⁻¹, if one of its atoms moved in every primitive cell, all in step, with the other atoms held, as a root mean square over sites and directions: Zn 165, W 246 and O 499. The root mean square of all the frequencies at Γ, with the three acoustic ones as zero, is 425 cm⁻¹."]}, "run_times": {"this_calculation": ["Our DFT code, PBE+D3 DFPT Γ-point phonons with their ground state (12 atoms, 108 k-points): 55 s on 16 vCPUs (Intel Xeon)."]}}